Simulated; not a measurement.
{"formula": "MgHgCd2S4", "space_group": "I-42m", "property": "point defect", "of": {"defect": "Hg on Cd's site"}, "method": {"name": "r²SCAN+rVV10 supercell at one k-point, searched from several starting structures in PBEsol, corrected for its size, and set against HSE06's band edges", "program": "VASP 6.6.1, with our DFT code for the band edges and the permittivity, and pydefect 0.10.1 for the correction", "known_error": "This sort of defect wasn't checked systematically, but donors' levels deeper than 0.1 eV were 0.4 eV from measured ones on average, and anion vacancies' 0.6 eV; formation energies were 0.5 eV off for Schottky and Frenkel pairs, nearly all in halides, and a like calculation of neutral oxygen vacancies was 0.8 eV off."}, "notes": ["Charges from +2 to −2 were calculated, in a supercell of 48 atoms whose images lie 10.9 Å apart. There, at one mean-value k-point, away from Γ, VASP relaxed 14 defect structures with PBEsol, and then, with r²SCAN+rVV10, the best at each charge that the defect held. A relaxation stops, often at its first step in the second functional, once it is predicted to gain under 4 meV more in the first or 8 meV in the second, and that gain is counted. One that runs out of steps may have up to 50 meV left. The size correction (after Kumagai and Oba) uses a static permittivity of 9.7 to 10.7 by axis.", "The remaining notes are on the crystal's structure and ground state.", "The gap in r²SCAN+rVV10 is typically 20 to 30% too narrow, by our tests."], "caution": "Some of these results are doubtful; see the notes after them.", "values": {"host_band_gap_eV": 2.21, "stable_charges": [0], "transition_levels": [], "formation_energy_with_fermi_level_at_valence_band_top_eV": {"+2": 0.27, "+1": 0.46, "0": 0.1}, "formation_energy_with_fermi_level_in_mid_gap_eV": 0.1, "growth_for_these_energies": {"favours_the_defect": "most", "chemical_potentials_from_elements_at_0_K_eV": {"Hg": -0.48, "Cd": -1.57}, "in_equilibrium_with": ["the phases into which the crystal would decompose, in its place", "solid HgS from the Materials Project", "solid MgS from the Materials Project"]}}, "structure": {"cell": {"a": 5.8, "c": 11.644}, "sites": [["Mg", "2a", 0, 0, 0], ["Hg", "2b", 0, 0, 0.5], ["Cd", "4d", 0, 0.5, 0.25], ["S", "8i", 0.2409, 0.2409, 0.1227]], "relaxed_in": "r²SCAN+rVV10", "starting_structure": "a calculated one from the Alexandria database"}, "ground_state": {"method": "r²SCAN+rVV10", "program": "our DFT code", "energy_above_hull_meV_per_atom": 29, "magnetic_order": "none"}, "notes_on_the_results": {"notes": ["Aligned by the mean electrostatic potential, HSE06's valence-band top lies 0.38 eV below r²SCAN+rVV10's, and its conduction-band bottom 0.25 eV above r²SCAN+rVV10's, whose gap is 1.59 eV with the supercell's settings. These values leave out spin–orbit coupling, which hardly changes the ground state's gap. Unless it is said below, a deep level stays put while those edges move, so its depth changes by that edge's shift.", "The defect is neutral at every Fermi level, with no level in the gap. No positive state was found to be stable in the gap (though the crossing (+2/0) lies only 0.09 eV inside the valence band).", "At a charge of 0, it has 4 S at 2.55 Å, where Cd had 4 S at 2.53 Å.", "At a charge of +2 it or the atoms near it can rearrange, but the best such structure that was found misses being stable by 0.17 eV where it comes nearest: it has 4 S at 2.37 to 2.89 Å, where Cd had 4 S at 2.53 Å, and lies 1.0 Å off the site, and 2 S atoms have moved 1.0 Å off their sites.", "These energies put the crystal 29 meV per atom above its competing phases of other formulas, which is within the functional's error, so it is taken as level with them, which narrows the chemical potentials' range or fixes them.", "At a charge of +1, where it isn't stable, the last carriers may be the band's own, which only so small a cell holds near the defect. An electron that might trap itself beside it wasn't sought. Only the nearest neighbours are listed, so longer bonds may be left out."]}, "run_times": {"this_property": ["Our DFT code, r²SCAN single point, 2 runs (8 atoms): 6 s (75 k-points) and 14 s (200 k-points) on 4 vCPUs (Intel Xeon 6975P-C).", "Our DFT code, r²SCAN single point with band energies, 3 runs (8 atoms): from 8 s (75 k-points, bands at 3 k-points) to 12 s (75 k-points, bands at 49 k-points) on 4 vCPUs, summing to 30 s.", "Our DFT code, HSE06 single point (8 atoms, 75 k-points): 26 s on 16 vCPUs (AMD EPYC).", "Our DFT code, r²SCAN DFPT Γ-point phonons, permittivity and Born charges with their ground state (8 atoms, 75 k-points, further k-points of its own for the field's response): 33 s on 16 vCPUs (AMD EPYC).", "pydefect, finite-size charge corrections, 15 runs: 2 to 3 s each on 4 vCPUs, summing to 36 s.", "Its runs, timed or not, include those on the perfect crystal, and any on an element, but not those behind its hull of competing phases."]}}